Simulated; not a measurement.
{"formula": "NbPdAuZn", "space_group": "P4mm", "property": "optical response and colour of a metal", "method": {"name": "r²SCAN", "program": "dft", "known_error": "In our tests on 21 metals, its reflectance near 633 nm missed the measured one by 4 percentage points in the median, but by 19 to 28 in copper, TiN and AuAl₂, and in an earlier test by 38 in VN."}, "notes": ["The spectrum is that of independent particles, without local fields or spin–orbit coupling. The free electrons' damping isn't calculated, but taken as 0.1 eV. The transitions between bands are smeared by 0.1 eV, and their lifetimes, which would smooth peaks and dips, are left out.", "A reflectance is a flat surface's at normal incidence, and the colour is that of its mirror reflection in daylight. They and ε are means over polarisations. The film is free-standing and has that mean ε, and the sunlight is AM1.5G. The sphere is far smaller than the wavelength, and a value for a range is a mean over photon energy. The dip is the lowest clear local minimum from 390 to 750 nm, and its place is only rough.", "r²SCAN puts the filled d bands of Au too high, so any transitions from them begin too low, in a true metal by some tenths of an eV.", "The lowest plasmon is taken as the first energy at which ε₁ rises through zero with an ε₂ under 2, or under 5 if that zero is sharp. The strongest peak of energy loss can lie far higher. Over 8 eV ε₁ often grazes zero, so the plasmon can be many eV wide, and another zero could have counted. Its energy hasn't been tested against measurement."], "structure": {"cell": {"a": 2.867, "c": 7.654}, "sites": [["Nb", "1a", 0, 0, 0], ["Pd", "1b", 0.5, 0.5, 0.2598], ["Au", "1b", 0.5, 0.5, 0.7246], ["Zn", "1a", 0, 0, 0.4794]], "relaxed_in": "r²SCAN", "starting_structure": "a calculated one from the Alexandria database"}, "values": {"unscreened_plasma_energy_of_free_electrons_eV": 5.71, "least_unscreened_plasma_energy_over_polarisations_eV": 4.27, "polarisation_of_plasmon_and_onset": "across c", "lowest_plasmon_eV": 11.82, "interband_onset_eV": null, "reflectance_percent": {"450 nm": 42, "550 nm": 57, "633 nm": 64, "650 nm": 66}, "permittivity_at_633_nm": {"ε1": -9.6, "ε2": 17}, "dip_in_reflectance": {"wavelength_nm": 450, "reflectance_percent": 42}, "interband_ε2": {"0.5 eV": 92, "0.75 eV": 44, "1 eV": 35, "1.25 eV": 31, "1.5 eV": 26, "2 eV": 16, "3 eV": 14, "5 eV": 9.6}, "plasmonic_quality_−ε1/ε2_at_633_nm": 0.57, "colour_CIELAB": {"L*": 80, "a*": 0, "b*": 14, "C*": 14}, "sunlight_absorbed_by_an_opaque_piece_percent": 34, "daylight_through_a_10_nm_film_percent": 30, "width_of_hyperbolic_range_eV": 0.0, "absorption_of_a_small_sphere_in_water_um2_per_um3": {"400 to 700 nm": 18, "700 to 1350 nm": 4.2}, "mean_interband_ε2_from_800_to_2500_nm": 40}, "ground_state": {"method": "r²SCAN", "program": "dft", "energy_above_hull_meV_per_atom": 67, "magnetic_order": "none"}, "notes_on_the_results": {"notes": ["The free electrons' plasma energy is 5.71 eV (6.3 across c and 4.3 along c). The plasmon is given for light polarised across c, where the crystal conducts best. That polarisation's ε₁ first rises through zero at 2.64 eV, but with an ε₂ of 11 that is too damped to count as a plasmon. The lowest zero that is sharp, or has little loss, is the plasmon at 11.82 eV.", "Up to 8 eV, the mean ε₂ of the transitions between bands has a local peak of 16 at 3.2 eV. For light polarised across c, the ε₂ of the transitions between bands is already over 1 at 0.3 eV, the lowest energy that is looked at, so no onset is given. A clear window, in which it stays under 1 just above the plasmon, is looked for only where the plasmon lies under 5 eV.", "Between 0.5 and 5 eV, a small sphere of it in water absorbs with its most prominent peak at 2.58 eV, where its cross-section for each volume is 26 μm² per μm³ and ε is −2.5 + 9.3i for the polarisation that absorbs most. By 5 eV that cross-section has risen further, to 55. The sphere's plasmon needs ε₁ near −3.5 and a small ε₂.", "From 3.11 eV to 3.44 eV, ε₁ is negative for one polarisation and positive for another, and that is the widest of several such stretches. But to count as hyperbolic it has to be larger in size than ε₂ in both, and no such range is 0.05 eV wide. Within that stretch it comes nearest at 3.25 eV, where ε is −2.0 + 14i across c and 2.6 + 17i along c."]}, "run_times": {"this_property": ["r²SCAN single point with independent-particle optics (4 atoms, 968 k-points, 484-point k-mesh for the optics, 62 bands, k·p interpolation between the k-points): 36 s on 4 vCPUs (AMD EPYC)."]}}